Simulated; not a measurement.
{"material": "amorphous SiO₂/largely crystalline HfO₂ with an oxide layer of 75% Pm and 25% Mg", "family": "dipole layers between amorphous silica and largely crystalline hafnia", "design": {"dopant": "Pm", "codopant": "Mg", "share": 25}, "added_cations_1e14_per_cm2": {"Mg": 1.81, "Pm": 5.44}, "method": "Learned potentials made this structure. NEP89 quenched the two films, and PET-MAD relaxed them, and then, with every mass set to 25 u, melted the middle of the stack at 5000 K, held it at 3200 K for 4.5 ps, cooled it to 1400 K in 9 ps and then to 100 K, and relaxed it. r²SCAN in our DFT code at 500 eV (PAW, Γ point, dipole correction) then relaxed it for up to 12 steps, towards 0.12 eV/Å. Atoms tagged 0 stayed where the potentials put them, and those tagged 2 moved as one body. The undoped stacks' and crystalline oxides' values were calculated beforehand in our DFT code, with the same PAW files. A threshold shift is the vacuum step of a blank, which is the same stack with a layer of HfO₂, less this stack's. The learned potential is poor for open 4f shells, so it melted La in place of Pm, and only the DFT relaxation tells the two apart. There Pm is trivalent, with its 4f electrons held in the core, so their levels are left out of the gap.", "check_against_measurements": "This method missed its check: for six elements, differences between mean shifts were 0.32 V off, where 0.25 was allowed and predicting no change gives 0.44. That supports a large change's direction, and not its size. The other quantities are unchecked. No measured shift was compared for Pm.", "limits": "There is no silicon channel, gate metal or fixed charge, and the layer was put at the interface by hand. The potentials have no explicit long-range electrostatics. PET-MAD's energies favour large dipoles more than r²SCAN's do, so it probably exaggerates differences between layers. The slab's free faces can set its gap. The melt's height is fixed by an assumed volume for each oxide, which the added thickness mostly repeats.", "note": "This is one small glass. Its step scatters from glass to glass by 0.6 to 1.2 V, depending on the layer, so only the mean of many is a prediction. A state's shares are as our DFT code divides it among the atoms, and another division would give other shares.", "caution": "Some of these results are doubtful; see the notes after them.", "zero_of_the_shifts": "The blank only adds HfO₂ to HfO₂, which should shift nothing, yet its vacuum step lies 0.26 ± 0.05 V from that of the stack with no layer, for an unknown cause. So the zero of these shifts is unsure by about that much, and those from the blank were mostly more negative than the measured ones.", "threshold_shift_of_all_cells_V": {"mean": -0.619, "standard_error": 0.078, "cells": 128, "mean_from_the_stack_with_no_layer": -0.355}, "r2SCAN": {"vacuum_step_hafnia_less_silica_eV": -0.979, "slab_gap_eV": 4.079, "highest_filled_state_shares": {"Si": 0.0, "O": 0.95, "Hf": 0.05, "Pm": 0.0, "Mg": 0.0}, "lowest_empty_state_shares": {"Si": 0.0, "O": 0.42, "Hf": 0.51, "Pm": 0.07, "Mg": 0.0}, "threshold_shift_V": -0.288, "largest_force_left_eV_per_angstrom": 0.082, "dopants": {"Mg": {"effective_coordination_number": 4.0, "oxygen_bond_angstrom": 1.96, "share_of_its_oxygens_on_Si": 0.62, "share_of_its_oxygens_on_Hf": 0.62}, "Pm": {"effective_coordination_number": 5.3, "oxygen_bond_angstrom": 2.384, "share_of_its_oxygens_on_Si": 0.32, "share_of_its_oxygens_on_Hf": 0.82}}, "Si_O_Si_bridges": 40, "oxygens_on_one_Si": 16, "O_O_bonds": 0}, "structure_from_the_learned_potentials": {"cell_angstrom": [10.5, 10.5, 29.0], "elements": "Si O Si O O O O O O Si O O Si O O O Si O O O Si O O O Si O O O O O Si O Si Si Si Si Si Si O O O O O Si Si O O O Si O O Si O Si Si O O Si O Si O O O O Si O O O O O Si O O O O Hf O O O O Hf O O Hf O Hf Hf O O O O O Hf O Hf O Hf O Hf Hf Hf O Hf O Hf O Hf O Hf O O Hf O O Hf O Hf O O O O O O Hf Hf Hf Hf O O O O Hf O O O O O O O O O Hf O O Pm O Pm Pm O O O Pm O Pm O Mg O O Pm O O O Mg", "tags": "1101011001111011100000001111101011110001110010010010100110011011100100011222211212221212111121121112121222112221121122111211122112222222111122121111111111111111111", "positions_angstrom": [[9.085, 3.944, 17.964], [7.469, 4.006, 17.936], [9.562, 9.841, 6.465], [8.914, 5.711, 12.688], [8.583, 8.67, 5.857], [0.216, 5.007, 10.976], [1.796, 10.271, 13.808], [3.155, 3.699, 8.02], [9.185, 4.072, 5.76], [4.123, 6.035, 11.393], [1.656, 8.808, 9.972], [0.235, 10.238, 11.638], [8.013, 8.027, 9.618], [2.905, 9.26, 7.753], [2.872, 0.662, 9.826], [5.818, 3.346, 9.9], [2.921, 9.671, 9.32], [1.441, 1.63, 7.456], [7.373, 2.01, 5.94], [2.531, 6.176, 7.47], [7.741, 3.559, 6.391], [5.068, 5.57, 7.75], [2.299, 7.861, 5.529], [6.284, 1.317, 8.211], [2.564, 0.68, 14.932], [1.373, 2.995, 9.788], [9.364, 8.953, 9.732], [4.342, 3.008, 12.068], [8.474, 0.844, 12.711], [8.574, 0.166, 7.482], [4.882, 10.42, 13.644], [7.752, 3.458, 8.047], [5.284, 8.858, 11.009], [6.917, 2.506, 9.078], [5.687, 3.654, 11.508], [8.182, 2.02, 11.67], [7.122, 0.737, 6.955], [2.515, 6.272, 5.852], [0.587, 4.054, 7.475], [4.505, 7.601, 11.713], [7.072, 3.096, 12.213], [3.574, 5.658, 9.889], [2.121, 0.061, 5.552], [1.067, 1.28, 5.887], [9.652, 6.211, 11.37], [4.037, 5.784, 5.375], [10.129, 0.573, 5.552], [0.078, 7.564, 11.622], [3.575, 5.255, 8.304], [0.416, 9.106, 6.977], [5.532, 5.26, 11.659], [7.108, 8.424, 6.556], [3.108, 0.107, 16.35], [5.492, 5.781, 6.189], [1.964, 9.177, 6.427], [6.829, 8.538, 10.632], [5.184, 10.128, 12.062], [1.657, 3.068, 8.192], [7.347, 8.009, 8.115], [0.54, 3.44, 11.117], [8.583, 6.577, 10.17], [6.373, 9.893, 6.396], [4.411, 9.096, 9.7], [0.671, 8.166, 15.473], [0.203, 8.948, 10.687], [0.985, 2.749, 5.178], [1.237, 5.369, 5.304], [7.79, 1.67, 10.155], [6.233, 7.219, 5.923], [6.572, 4.59, 5.863], [0.334, 4.105, 5.875], [3.843, 1.179, 13.991], [9.944, 0.161, 14.815], [2.349, 8.1, 22.002], [0.586, 3.167, 23.817], [4.098, 6.987, 22.289], [5.843, 5.58, 21.803], [0.104, 0.322, 17.198], [4.236, 9.447, 19.251], [7.602, 0.36, 23.754], [5.731, 7.841, 19.436], [4.093, 3.171, 23.815], [0.592, 0.358, 23.76], [4.091, 1.736, 22.29], [8.146, 1.631, 16.006], [0.598, 6.984, 22.295], [9.421, 7.083, 19.292], [7.589, 3.17, 23.813], [4.216, 1.694, 20.064], [9.749, 4.158, 16.452], [1.558, 1.962, 15.062], [9.709, 7.06, 17.296], [9.34, 4.32, 23.39], [9.534, 9.11, 18.792], [0.921, 6.305, 16.366], [2.336, 0.324, 21.805], [10.305, 0.55, 19.167], [0.714, 7.205, 20.152], [3.19, 0.794, 18.32], [2.339, 4.319, 23.39], [5.917, 0.575, 19.625], [5.841, 2.851, 21.995], [0.157, 1.019, 13.156], [4.09, 5.611, 23.756], [0.587, 1.733, 22.288], [4.104, 8.419, 23.817], [9.745, 9.079, 16.545], [7.354, 4.515, 14.965], [5.842, 4.321, 23.384], [7.597, 8.42, 23.815], [5.848, 8.104, 21.993], [9.157, 4.615, 14.342], [9.631, 2.403, 18.193], [9.34, 5.58, 21.809], [2.441, 8.258, 19.563], [5.288, 1.053, 17.729], [9.35, 9.572, 23.386], [9.351, 8.101, 22.002], [9.749, 4.995, 19.003], [0.646, 1.923, 20.267], [7.321, 1.848, 20.111], [0.602, 8.416, 23.822], [4.024, 7.07, 20.216], [3.807, 5.707, 17.177], [10.067, 1.972, 16.107], [7.593, 1.736, 22.284], [5.85, 9.569, 23.385], [7.488, 6.899, 20.036], [1.664, 10.112, 19.149], [5.845, 0.327, 21.803], [7.588, 5.612, 23.762], [7.597, 6.987, 22.289], [4.094, 0.36, 23.758], [2.339, 2.848, 22.005], [9.346, 0.326, 21.799], [2.334, 5.575, 21.807], [2.125, 2.308, 18.026], [9.822, 2.778, 14.106], [1.919, 4.914, 17.402], [6.761, 9.429, 18.838], [0.592, 5.608, 23.767], [2.349, 9.569, 23.39], [5.355, 7.138, 17.643], [9.34, 2.854, 21.997], [6.141, 4.09, 19.822], [0.572, 5.448, 14.589], [5.665, 9.388, 16.474], [2.27, 7.886, 13.693], [4.335, 4.289, 15.862], [9.687, 2.632, 11.44], [2.982, 5.756, 12.499], [2.725, 4.121, 14.173], [7.901, 9.154, 15.861], [1.82, 3.919, 19.545], [2.392, 7.381, 17.846], [8.013, 0.242, 14.559], [6.126, 0.404, 14.539], [4.237, 4.574, 18.81], [6.248, 2.904, 15.952], [2.847, 6.437, 15.398], [1.504, 2.737, 12.256], [4.328, 9.062, 14.34], [3.03, 2.004, 11.088]]}, "structure_after_r2SCAN": {"cell_angstrom": [10.5, 10.5, 29.0], "elements": "Si O Si O O O O O O Si O O Si O O O Si O O O Si O O O Si O O O O O Si O Si Si Si Si Si Si O O O O O Si Si O O O Si O O Si O Si Si O O Si O Si O O O O Si O O O O O Si O O O O Hf O O O O Hf O O Hf O Hf Hf O O O O O Hf O Hf O Hf O Hf Hf Hf O Hf O Hf O Hf O Hf O O Hf O O Hf O Hf O O O O O O Hf Hf Hf Hf O O O O Hf O O O O O O O O O Hf O O Pm O Pm Pm O O O Pm O Pm O Mg O O Pm O O O Mg", "tags": "1101011001111011100000001111101011110001110010010010100110011011100100011222211212221212111121121112121222112221121122111211122112222222111122121111111111111111111", "positions_angstrom": [[8.999, 3.763, 17.86], [7.37, 3.781, 17.866], [9.562, 9.841, 6.465], [8.924, 5.727, 12.695], [8.583, 8.67, 5.857], [0.242, 5.049, 10.964], [1.764, 10.111, 13.679], [3.155, 3.699, 8.02], [9.185, 4.072, 5.76], [4.126, 6.032, 11.374], [1.708, 8.783, 9.976], [0.22, 10.31, 11.468], [8.045, 8.008, 9.599], [2.905, 9.26, 7.753], [2.886, 0.665, 9.821], [5.786, 3.327, 9.892], [2.951, 9.672, 9.317], [1.441, 1.63, 7.456], [7.373, 2.01, 5.94], [2.531, 6.176, 7.47], [7.741, 3.559, 6.391], [5.068, 5.57, 7.75], [2.299, 7.861, 5.529], [6.284, 1.317, 8.211], [2.512, 0.555, 14.781], [1.351, 2.999, 9.777], [9.41, 8.913, 9.652], [4.303, 3.05, 12.079], [8.452, 0.801, 12.612], [8.574, 0.166, 7.482], [4.87, 10.34, 13.586], [7.752, 3.458, 8.047], [5.321, 8.842, 10.963], [6.904, 2.512, 9.07], [5.665, 3.654, 11.497], [8.175, 2.019, 11.624], [7.122, 0.737, 6.955], [2.515, 6.272, 5.852], [0.587, 4.054, 7.475], [4.509, 7.599, 11.652], [7.047, 3.069, 12.178], [3.564, 5.647, 9.882], [2.121, 0.061, 5.552], [1.067, 1.28, 5.887], [9.666, 6.235, 11.381], [4.037, 5.784, 5.375], [10.129, 0.573, 5.552], [0.075, 7.606, 11.623], [3.575, 5.255, 8.304], [0.416, 9.106, 6.977], [5.538, 5.262, 11.638], [7.108, 8.424, 6.556], [3.056, -0.044, 16.181], [5.492, 5.781, 6.189], [1.964, 9.177, 6.427], [6.871, 8.527, 10.618], [5.242, 10.099, 12.021], [1.657, 3.068, 8.192], [7.347, 8.009, 8.115], [0.521, 3.473, 11.098], [8.603, 6.565, 10.166], [6.373, 9.893, 6.396], [4.457, 9.118, 9.656], [0.666, 7.979, 15.299], [0.23, 8.949, 10.634], [0.985, 2.749, 5.178], [1.237, 5.369, 5.304], [7.796, 1.668, 10.112], [6.233, 7.219, 5.923], [6.572, 4.59, 5.863], [0.334, 4.105, 5.875], [3.784, 1.062, 13.838], [9.904, 0.006, 14.673], [2.338, 7.838, 21.775], [0.575, 2.904, 23.59], [4.087, 6.724, 22.062], [5.833, 5.318, 21.576], [0.054, 0.158, 17.023], [4.227, 9.252, 19.07], [7.591, 0.098, 23.527], [5.704, 7.594, 19.194], [4.083, 2.908, 23.588], [0.582, 0.095, 23.533], [4.081, 1.473, 22.064], [8.113, 1.492, 15.896], [0.587, 6.721, 22.068], [9.394, 6.916, 19.096], [7.579, 2.907, 23.586], [4.25, 1.518, 19.848], [9.637, 4.015, 16.346], [1.505, 1.837, 14.89], [9.66, 6.895, 17.101], [9.33, 4.057, 23.163], [9.496, 8.937, 18.605], [0.892, 6.127, 16.23], [2.326, 0.061, 21.578], [10.272, 0.359, 18.98], [0.699, 6.998, 19.935], [3.164, 0.602, 18.138], [2.329, 4.056, 23.164], [5.909, 0.315, 19.402], [5.831, 2.589, 21.768], [0.131, 0.941, 13.083], [4.08, 5.348, 23.53], [0.577, 1.471, 22.061], [4.093, 8.156, 23.59], [9.719, 8.917, 16.345], [7.282, 4.307, 14.881], [5.832, 4.058, 23.158], [7.587, 8.157, 23.588], [5.838, 7.841, 21.767], [9.076, 4.48, 14.269], [9.585, 2.238, 18.066], [9.33, 5.317, 21.583], [2.418, 8.072, 19.376], [5.295, 0.835, 17.516], [9.34, 9.309, 23.159], [9.341, 7.839, 21.775], [9.706, 4.82, 18.855], [0.648, 1.732, 20.059], [7.304, 1.594, 19.9], [0.592, 8.154, 23.596], [4.001, 6.859, 19.992], [3.775, 5.488, 17.032], [10.018, 1.847, 15.993], [7.582, 1.473, 22.057], [5.84, 9.306, 23.158], [7.463, 6.695, 19.82], [1.636, 9.92, 18.947], [5.835, 0.064, 21.576], [7.578, 5.35, 23.535], [7.587, 6.724, 22.063], [4.084, 0.098, 23.532], [2.328, 2.585, 21.778], [9.336, 0.064, 21.572], [2.324, 5.313, 21.58], [2.104, 2.112, 17.843], [9.743, 2.652, 14.014], [1.867, 4.766, 17.324], [6.728, 9.182, 18.574], [0.581, 5.346, 23.54], [2.339, 9.306, 23.164], [5.295, 6.974, 17.38], [9.329, 2.591, 21.77], [6.0, 3.744, 19.683], [0.584, 5.178, 14.502], [5.699, 9.224, 16.327], [2.341, 7.783, 13.688], [4.286, 4.039, 15.74], [9.64, 2.712, 11.393], [2.979, 5.767, 12.476], [2.697, 4.069, 14.051], [7.862, 9.008, 15.694], [1.796, 3.694, 19.349], [2.368, 7.231, 17.654], [7.97, 0.134, 14.434], [6.07, 0.354, 14.527], [4.164, 4.354, 18.692], [6.212, 2.711, 15.902], [2.832, 6.219, 15.272], [1.483, 2.765, 12.231], [4.348, 8.95, 14.254], [3.009, 1.996, 11.106]]}, "notes_on_the_results": {"known_limit": "Where our DFT code holds a lanthanide's 4f shell in the core, it uses pslibrary's PAW files with an added f projector. That projector was set by agreement with VASP, so a repeat in VASP isn't wholly independent. "}, "run_times": ["melt and quench of 2 cells with the learned potential PET-MAD, 64 runs (163 atoms): 2,687 to 6,973 s each on 4 vCPUs (AMD EPYC, Intel Xeon).", "r²SCAN relaxation in our DFT code, 128 runs (163 atoms): 160 to 1,145 s each on 16 vCPUs (AMD EPYC, Intel Xeon).", "HSE06 single point in our DFT code, 4 runs (163 atoms): 549 to 961 s each on 16 vCPUs (AMD EPYC, Intel Xeon)."]}